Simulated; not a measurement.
{"formula": "BaCaCuF6", "space_group": "Imma", "property": "effective masses", "method": {"name": "r²SCAN without spin–orbit coupling or phonons, as the bare bands' conductivity masses, averaged over each edge's carriers at 300 K", "program": "The DFT code and BoltzTraP2 26.3.1"}, "notes": ["A carrier's mass is the harmonic mean over directions.", "The distance to the next band is the least at one k-point, among the states within 0.1 eV of the edge.", "The moments are held in their order, which a real crystal may have lost at 300 K. Another order, even of nearly the same energy, can halve or double a heavy mass.", "Values are capped at 50 mₑ. A heavier mass is only rough, and the interpolation's noise can make it far too light.", "Coordinates of k are in the reciprocal axes of the conventional cell.", "The remaining notes are on the crystal's structure and ground state.", "r²SCAN can choose the wrong magnetic order, or give one to a crystal that really has none."], "caution": "Some of these results are doubtful; see the notes after them.", "values": {"electron_mass_mₑ": "over 50", "electron_masses_by_direction_mₑ": {"along c": 48, "along a": "over 50", "along b": "over 50"}, "electron_density_of_states_mass_mₑ": 25, "effective_density_of_conduction_states_at_300_K_per_cm3": 3.1e+21, "conduction_bottom_at": "zone-boundary point k = (0, 0.5, 0.5)", "distance_to_the_next_conduction_band_of_its_spin_eV": 2.9, "hole_mass_mₑ": "over 50", "hole_masses_by_direction_mₑ": {"along b": 21, "along a": "over 50", "along c": "over 50"}, "hole_density_of_states_mass_mₑ": 23, "effective_density_of_valence_states_at_300_K_per_cm3": 2.7e+21, "valence_top_at": "Γ", "distance_to_the_next_valence_band_of_its_spin_eV": 0.76}, "structure": {"cell": {"a": 7.209, "b": 7.352, "c": 9.963}, "sites": [["Ba", "4e", 0, 0.25, 0.664], ["Ca", "4c", 0.25, 0.25, 0.25], ["Cu", "4a", 0, 0, 0], ["F", "4e", 0, 0.25, 0.1148], ["F", "4e", 0, 0.25, 0.3924], ["F", "16j", 0.1893, 0.0507, 0.868]], "relaxed_in": "r²SCAN", "starting_structure": "a calculated one from the Alexandria database"}, "ground_state": {"method": "r²SCAN", "program": "dft", "energy_above_hull_meV_per_atom": 69, "magnetic_order": "antiferromagnetic"}, "notes_on_the_results": {"notes": ["Electrons, whose edge lies at the zone-boundary point k = (0, 0.5, 0.5): 48.2 mₑ along c, 110 along a and 150 along b, with a harmonic mean of 82. Their density-of-states mass, with all bands and valleys, is 24.6 mₑ. At the edge's own wavevector, the next band of its spin lies 4.14 eV higher. Among the states within 0.1 eV of the edge, that vertical distance falls to about 2.90 eV.", "Holes, whose edge lies at Γ: 20.8 mₑ along b, 210 along a and 290 along c, with a harmonic mean of 53. Their density-of-states mass, with all bands and valleys, is 22.9 mₑ. At the edge's own wavevector, the next band of its spin lies 0.89 eV lower. Among the states within 0.1 eV of the edge, that vertical distance falls to about 0.76 eV.", "The gap of these bands, 1.34 eV, is well under HSE06's, 4.74, but HSE06 can overstate the gaps of such compounds, so either may be the nearer.", "The remaining notes are on the crystal's structure and ground state.", "Without a U, the gap in r²SCAN of a compound with moments on an open d shell can be several times too narrow."], "on_the_method": {"known_error": "We have no test on magnets or on bands as narrow as its electrons' and holes', whose masses depend strongly on the functional, and whose real carriers often hop as small polarons."}}, "run_times": {"this_property": ["r²SCAN single point with band energies, 5 runs (18 atoms, 144 k-points, spin-polarised): from 19 s (bands at 1 k-point) to 64 s (bands at 320 k-points) on 16 vCPUs (AMD EPYC), summing to 3.2 min.", "BoltzTraP2, band interpolation and Boltzmann transport (18 atoms, 4 bands, 82 irreducible k-points): 3 s on 4 vCPUs (Intel Xeon).", "Together these used 52 vCPU-minutes."]}}